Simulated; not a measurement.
{"formula": "YScBr3", "space_group": "C2/m", "property": "effective masses", "method": {"name": "r²SCAN+rVV10 without spin–orbit coupling or phonons, as the bare bands' conductivity masses, averaged over each edge's carriers at 300 K", "program": "The DFT code and BoltzTraP2 26.3.1", "known_error": "We have no test on bands as narrow as its holes', whose masses depend strongly on the functional, and whose real carriers often hop as small polarons, while in our tests the electrons' masses of 12 semiconductors were 8% off HSE06's."}, "notes": ["A carrier's mass is the harmonic mean over directions.", "The distance to the next band is the least at one k-point, among the states within 0.1 eV of the edge.", "Coordinates of k are in the reciprocal axes of the conventional cell."], "caution": "The crystal's structure or ground state is in some doubt; see the notes after the results.", "values": {"electron_mass_mₑ": 2.1, "electron_masses_by_direction_mₑ": {"along b": 1.1, "at 4° from the normal to the ab plane": 3.3, "at 4° from a": 4.5}, "electron_mass_within_layers_mₑ": 1.6, "electron_density_of_states_mass_mₑ": 3.2, "effective_density_of_conduction_states_at_300_K_per_cm3": 1.5e+20, "conduction_bottom_at": "near k = (0, 0.43, 0)", "distance_to_the_next_conduction_band_eV": 0.08, "hole_mass_mₑ": 11, "hole_masses_by_direction_mₑ": {"along b": 5.6, "at 4° from the normal to the bc plane": 17, "at 4° from c": 27}, "hole_mass_within_layers_mₑ": 8.8, "hole_density_of_states_mass_mₑ": 13, "effective_density_of_valence_states_at_300_K_per_cm3": 1.2e+21, "valence_top_at": "Γ", "distance_to_the_next_valence_band_eV": 0.19}, "structure": {"cell": {"a": 16.587, "b": 3.738, "c": 10.658, "beta": 120.86}, "sites": [["Y", "4i", 0.1318, 0, 0.2826], ["Sc", "4i", 0.4262, 0, 0.0421], ["Br", "4i", 0.0481, 0, 0.7471], ["Br", "4i", 0.2154, 0, 0.1115], ["Br", "4i", 0.3402, 0, 0.4871]], "relaxed_in": "r²SCAN+rVV10", "starting_structure": "a calculated one from the Alexandria database"}, "ground_state": {"method": "r²SCAN+rVV10", "program": "dft", "energy_above_hull_meV_per_atom": 22, "magnetic_order": "none"}, "notes_on_the_results": {"notes": ["The remaining notes are on the crystal's structure and ground state.", "At its size, the gap in r²SCAN+rVV10 is typically 20 to 40% too narrow, by our tests, and can be under half the real one."]}, "run_times": {"this_property": ["r²SCAN+rVV10 single point with band energies, 5 runs (10 atoms, 81 k-points): from 8 s (bands at 60 k-points) to 12 s (bands at 265 k-points) on 16 vCPUs (Intel Xeon), summing to 51 s.", "BoltzTraP2, band interpolation and Boltzmann transport (10 atoms, 5 bands, 575 irreducible k-points): 8 s on 4 vCPUs (Intel Xeon).", "Together these used 14 vCPU-minutes."]}}